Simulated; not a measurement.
{"formula": "Ba2Au15Sn2", "space_group": "R-3m", "property": "orbital make-up of the electronic states", "method": {"name": "r²SCAN, with Löwdin's projections of the states", "program": "our DFT code", "known_error": "In our tests on 61 crystals, our DFT code and VASP agreed within 0.05 eV on a centre and 1 point on a share nine times in ten, but another choice of orbitals often changes a share by 10 to 60% of itself, and typically moves a centre by 0.1 eV, or by 0.3 for an early metal's d and 0.7 for a metal's p."}, "notes": ["Our DFT code projects the states on free atoms' orbitals, made orthogonal by Löwdin's method, and our own script averages over energy, so counts and shares are approximate.", "A shell's centre is the mean energy of the middle 80% of its filled states, over all its element's atoms, and its marks are the means around their 10% and 90% points. Its count includes its share of the bonds, so a formally empty shell has one too.", "Energies are from the Fermi level, and states are counted down to −12 eV, or −17 for Ba 5p, Sn 5s and Sn 5p. A shell may have gaps between its marks, so its centre is a mean and needn't be a level. Weight in a distant band can pull a mark far out, and the centre too.", "Densities of states are of both spins, and are converged to about 5%, except beside narrow peaks and in dips. Those at the Fermi level are averaged over about 0.1 eV, so beside a steep edge they take in its tail.", "The empty d shell of Ba is projected on for the shares, and not for the counts.", "The d shell of Ba is wide enough to take in part of the neighbours' states, so its weight at the Fermi level can be too high.", "These states are calculated without spin–orbit coupling, which would split Au 5d, Ba 5p and Sn 5p."], "caution": "Some of these results are doubtful; see the notes after them.", "structure": {"cell": {"a": 9.968, "c": 13.97}, "sites": [["Ba", "6c", 0, 0, 0.3485], ["Au", "9d", 0.5, 0, 0.5], ["Au", "18f", 0.3207, 0, 0], ["Au", "18h", 0.1656, 0.8344, 0.4938], ["Sn", "6c", 0, 0, 0.0997]], "relaxed_in": "r²SCAN", "starting_structure": "a calculated one from the Alexandria database"}, "values": {"filled_shells": {"Ba 5p": {"electrons_per_atom": 6.0, "centre_eV": -13.69, "lower_mark_eV": -13.8, "upper_mark_eV": -13.1}, "Au 5d": {"electrons_per_atom": 9.8, "centre_eV": -4.43, "lower_mark_eV": -6.2, "upper_mark_eV": -2.7}, "Sn 5s": {"electrons_per_atom": 1.7, "centre_eV": -7.08, "lower_mark_eV": -9.8, "upper_mark_eV": -2.2}, "Sn 5p": {"electrons_per_atom": 2.8, "centre_eV": -3.42, "lower_mark_eV": -7.3, "upper_mark_eV": -0.4}}, "states_at_the_fermi_level_per_eV_per_atom": 0.31, "mean_states_per_eV_per_atom_in_ranges_from_the_fermi_level": {"−1.5 to 0 eV": 0.3, "−0.3 to 0 eV": 0.37, "0 to 0.3 eV": 0.31, "0 to 1.5 eV": 0.36}, "shares_at_the_fermi_level_percent": {"Au 5d": 23, "Sn 5p": 18, "Ba 5d": 15, "Sn 5s": 1, "the rest": 43}, "states_at_the_fermi_level_per_eV_per_atom_of_its_element": {"Ba 5d": 0.44, "Au 5d": 0.088, "Sn 5s": 0.035, "Sn 5p": 0.52}}, "ground_state": {"method": "r²SCAN", "program": "our DFT code", "energy_above_hull_meV_per_atom": 30, "magnetic_order": "none"}, "notes_on_the_results": {"notes": ["Within 1.5 eV of the Fermi level the density of states, per eV and atom and averaged over about 0.1 eV, is highest (0.45) at +0.95 eV. Within 1.5 eV of the Fermi level it is lowest (0.22) at −1.25 eV.", "The rest of the states lies in shells that aren't named, such as most elements' outer s, or in no orbital, as between the atoms. At the Fermi level it is so large that the named shells are a poor description. Most metals' empty p shells aren't projected on, so their neighbours' counts and shares take in part of that weight."]}, "run_times": {"this_property": ["Our DFT code, r²SCAN single point with density of states, 2 runs (19 atoms, 5×5×5 k-mesh, 9×9×9 k-mesh for the density of states): 36 to 52 s each on 16 vCPUs.", "Of these, the runs added for the analysis of the shells (methods run: r²SCAN) used 14 vCPU-minutes.", "Of these, the runs added for the analysis of the Fermi level (methods run: r²SCAN) used 9.6 vCPU-minutes.", "A calculation may also rest on runs that weren't added for it."]}}